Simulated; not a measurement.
{"formula": "TaV2Al", "space_group": "P4/mmm", "property": "relaxed structure and formation energy", "method": {"name": "r²SCAN", "program": "dft", "known_error": "On magnetic metals in our tests, it missed measured formation enthalpies by 0.08 eV per atom and volumes by 2% on average. Its competing phases and elements may have used any of our builds. Put on one zero, their energies agreed within 0.13 meV per atom in nine of ten, but about one magnetic run in fifty ended in another state."}, "notes": ["A learned potential took the relaxation's first steps, and DFT finished it. No distortion of lower symmetry was looked for, except any that an order of spins or orbitals brings, so the crystal may be unstable against one.", "The values with spin–orbit coupling rest on a further run, with no atom moved and the spins started along c. All the others leave it out.", "The hull is built from a list of measured and predicted phases of these elements, in the same method. Most of those were relaxed by a learned potential and then loosely by DFT, which in a few left the potential's cell as it was.", "In our tests the cohesive energies of 22 transition metals missed by 0.4 eV per atom on average, and a compound carries its elements' errors in proportion.", "The states at the Fermi level are averaged over about 0.1 eV.", "The formation energy is relative to bcc Ta, bcc V and fcc Al.", "r²SCAN can give a metal moments that are too large, or that the real one lacks, and can choose the wrong order.", "r²SCAN's large moments on V made several metals' volumes over 5% too large in our tests."], "structure": {"cell": {"a": 4.351, "c": 3.27}, "sites": [["Ta", "1a", 0, 0, 0], ["V", "2e", 0, 0.5, 0.5], ["Al", "1c", 0.5, 0.5, 0]], "relaxed_in": "r²SCAN", "before_relaxation": {"source": "a calculated one from the Alexandria database", "space_group": "P4/mmm", "cell": {"a": 4.241, "c": 3.369}, "sites": [["Ta", "1a", 0, 0, 0], ["V", "2e", 0, 0.5, 0.5], ["Al", "1c", 0.5, 0.5, 0]]}}, "values": {"formation_energy_eV_per_atom": -0.253, "energy_above_hull_meV_per_atom": 69, "cohesive_energy_eV_per_atom": 5.48, "band_gap_eV": 0.0, "states_at_fermi_level_per_eV_per_atom": 0.25, "unenhanced_sommerfeld_coefficient_mJ_per_K2_per_mol_of_atoms": 0.58, "density_g_per_cm3": 8.31, "volume_Å3_per_atom": 15.47, "magnetic_order": "antiferromagnetic", "kind_of_order_is_decided_in_this_method": true, "net_moment_μB_per_formula_unit": 0.0, "formation_energy_with_spin_orbit_eV_per_atom": -0.253, "band_gap_with_spin_orbit_eV": 0.0, "states_at_fermi_level_with_spin_orbit_per_eV_per_atom": 0.25, "dimensions_of_bonding": 3, "is_polar": false, "nearest_neighbours_Å": {"Ta–V": 2.72, "V–Al": 2.72}, "neighbours": {"Ta": "8 V at 2.72 Å, 4 Al at 3.08 Å and 2 Ta at 3.27 Å", "V": "4 Ta at 2.72 Å, 4 Al at 2.72 Å and 6 V (4 at 3.08 and 2 at 3.27 Å)", "Al": "8 V at 2.72 Å and 4 Ta at 3.08 Å"}, "shortest_distances_of_other_pairs_Å": {"Al–Al": 3.27}, "lowest_mixture_of_other_formulas": [{"formula": "V3Al", "space_group": "Fm-3m", "share_of_atoms": 0.571, "formation_energy_eV_per_atom": -0.278, "structure_is_from": "our own calculations"}, {"formula": "Ta2Al", "space_group": "P4_2/mnm", "share_of_atoms": 0.321, "formation_energy_eV_per_atom": -0.302, "structure_is_from": "the Materials Project"}, {"formula": "TaV2", "space_group": "P6_3/mmc", "share_of_atoms": 0.107, "formation_energy_eV_per_atom": -0.136, "structure_is_by_analogy": true}], "energy_above_that_mixture_meV_per_atom": 17}, "notes_on_the_results": {"notes": ["The crystal lies 69 meV per atom above another structure of this formula, one built by analogy with a form of Mn₂TaAl, in space group Fm-3m. That structure has a formation energy of −0.322 eV per atom and 15.4 Å³ per atom, and is listed with 4 atoms in its primitive cell. On its own mesh of k-points, that structure's gap is 0.9 eV in r²SCAN (a full calculation may find another magnetic order, and a gap that differs by about 1 eV).", "The TaV₂ in the mixture lies 15 meV per atom below a measured form, which is in space group Fd-3m (COD 1527465).", "Its electrons could fill whole bands, but these overlap the next by at least 0.92 eV."]}, "run_times": {"relaxation_and_ground_state": ["The learned potential PET-OMat, first guess at the structure, which DFT may not use (4 atoms): 13 s on 4 vCPUs (AMD EPYC).", "r²SCAN single point, 18 runs: from 6 s (4 atoms, 768 k-points, light settings) to 38 s (8 atoms, 7×7×7 k-mesh, spin-polarised, light settings) on 4 vCPUs (AMD EPYC), summing to 5.1 min.", "r²SCAN relaxation, 2 runs (4 atoms): 12 s (576 k-points, 5 steps) and 16 s (588 k-points, 6 steps) on 4 vCPUs (AMD EPYC).", "r²SCAN relaxation, 2 runs: 11 s (4 atoms, 3,388 k-points, 5 steps) and 15 s (8 atoms, 384 k-points, spin-polarised, 6 steps) on 16 vCPUs (AMD EPYC).", "r²SCAN single point with band energies (8 atoms, 720 k-points, bands at 179 k-points, spin-polarised): 11 s on 16 vCPUs (AMD EPYC).", "r²SCAN single point with density of states (8 atoms, 245 k-points, 1,960-point k-mesh for the density of states, spin-polarised): 9 s on 16 vCPUs (AMD EPYC).", "r²SCAN+SOC single point with density of states (8 atoms, 245 k-points, 1,960-point k-mesh for the density of states): 24 s on 16 vCPUs (AMD EPYC).", "Together these used 42 vCPU-minutes."]}}